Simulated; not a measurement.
{"formula": "InSb2O4Br", "space_group": "P4/mmm", "property": "spin–orbit splittings at the band edges", "method": {"name": "r²SCAN with spin–orbit coupling", "program": "dft", "known_error": "In our tests on 11 semiconductors with no atom heavier than tellurium, r²SCAN's split-off energies were typically 5% under the measured ones (in Carrier and Wei, arXiv:cond-mat/0403409), while its gaps are usually too narrow, and its spin splittings have had only one test against measurement (Sakano et al., arXiv:1205.3005)."}, "notes": ["The bands, and so the gap, were made self-consistent with spin–orbit coupling, with no atom moved.", "The crystal has an inversion, which with time reversal keeps every level twofold, so no band's spins are split.", "The remaining notes are on the crystal's structure and ground state.", "The gap of an oxide of Zn, Cd, In or tetravalent Sn in r²SCAN is often half the real one."], "values": {"r²SCAN_gap_without_the_coupling_eV": 1.37, "r²SCAN_gap_with_the_coupling_eV": 1.33, "valence_top_at": "R", "conduction_bottom_at": "Γ", "valence_spin_splitting_meV": 0, "valence_spin_splitting_coefficient_α_eV_Å": 0, "conduction_spin_splitting_meV": 0, "conduction_spin_splitting_coefficient_α_eV_Å": 0}, "structure": {"cell": {"a": 3.737, "c": 9.077}, "sites": [["In", "1a", 0, 0, 0], ["Sb", "2h", 0.5, 0.5, 0.2646], ["O", "4i", 0, 0.5, 0.1473], ["Br", "1b", 0, 0, 0.5]], "relaxed_in": "r²SCAN", "starting_structure": "a calculated one, made by putting other elements into a structure from the Materials Project or the Crystallography Open Database and relaxing it with the learned potential PET-OMat"}, "ground_state": {"method": "r²SCAN", "program": "dft", "energy_above_hull_meV_per_atom": 20, "magnetic_order": "none"}, "notes_on_the_results": {"notes": ["Without the coupling, neither edge is a threefold level that lies clear of the other bands, so no split-off energy is given."]}, "run_times": {"this_property": ["r²SCAN+SOC single point with band energies (8 atoms, 72 k-points, with a search for the band edges over many further k-points): 6 s on 16 vCPUs (Intel Xeon)."]}}